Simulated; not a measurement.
{"formula": "Ni2Mo3O8", "space_group": "P6_3mc", "property": "thermal expansion", "method": {"name": "the quasi-harmonic approximation to first order (Grüneisen's relation), by finite displacements in r²SCAN+U", "program": "The DFT code for the forces and stresses, with our own scripts for the phonons and their sums", "known_error": "In our test of r²SCAN on 31 insulators without moments, mostly simple and all bonded in three dimensions, the mean coefficient near 300 K was typically 9% from the measured one, and nine in ten were within 20%, while the seven whose axes were compared, all uniaxial, were typically 1 × 10⁻⁶/K off along an axis and 4 at worst, which a crystal that expands more may exceed."}, "notes": ["The phonons are frozen waves at 2 special wavevectors, in supercells of up to 52 atoms, with the crystal pulled and pushed by up to 0.8%.", "The modes and the stiffness are kept as at 0 K, so above 300 K a real crystal's coefficient usually rises further than these do.", "The full quasi-harmonic approximation, which lets the crystal soften as it swells and here, as a simplification, takes each frequency as a straight line in the strain, tends to overshoot in insulators.", "The listed modes are at the volume of 0 K, and their Grüneisen parameters are for pressure from all sides. A single mode's is less sure than a group's, above all at a low frequency.", "Left out are defects, melting and other changes of phase, and any anharmonicity beyond the modes' shift with strain.", "The spins are held in their order of 0 K at every temperature, so the change of volume as that order is lost, as in Invar, is left out too, as is their heat capacity.", "Heat's excitation of an ion's low-lying d or f levels isn't calculated, so where such levels are unequally filled the axes can be far off.", "A mean coefficient is over the directions, and at one temperature unless a range is named. The bulk moduli are Reuss's bound. Those at 0 and 300 K are the static lattice's at those temperatures' volumes, so they have only the softening that comes from swelling. The modes are grouped by frequency, and their Grüneisen parameters are weighted by heat capacity. Those, the thermal pressures and any compliances are at the volume of 0 K with zero-point motion, and the mean coefficient is the thermal pressure over three times the modulus there.", "The remaining notes are on the crystal's structure and ground state.", "A U works against bonds between atoms of Mo or W, and favours moments in their place. There are such bonds in this crystal, whose energy above the hull may therefore be much too high, unless the competing phases have them too.", "In our tests on oxides of divalent Mn or Ni, the gap in r²SCAN with a U was mostly too narrow, by up to 1.8 eV.", "r²SCAN+U can choose the wrong magnetic order, or give one to a crystal that really has none."], "caution": "The crystal's structure or ground state is in some doubt; see the notes after the results.", "values": {"mean_linear_expansion_at_300_K_1e-6_per_K": 5.0, "expansion_by_axis_at_300_K_1e-6_per_K": {"a": 5.6, "b": 5.6, "c": 3.9}, "thermal_pressure_by_axis_at_300_K_MPa_per_K": {"a": 3.2, "b": 3.2, "c": 2.3}, "compliances_at_0_K_per_TPa": {"S11 + S12": 2.52, "S13": -1.14, "S33": 4.93}, "mean_linear_expansion_by_temperature_1e-6_per_K": {"100 K": 1.1, "200 K": 3.6, "300 K": 5.0, "400 K": 5.8, "500 K": 6.2, "700 K": 6.6, "1000 K": 6.8, "1300 K": 6.9}, "mean_linear_expansion_from_300_to_1000_K_1e-6_per_K": 6.4, "fully_quasi_harmonic_expansion_at_300_K_1e-6_per_K": 5.1, "mean_gruneisen_parameter_at_300_K": 1.0, "mean_frequency_by_third_of_the_modes_cm-1": {"lowest": 184, "middle": 387, "highest": 607}, "gruneisen_parameter_by_third_of_the_modes": {"lowest": 0.8, "middle": 1.1, "highest": 1.2}, "part_of_mean_expansion_by_third_of_the_modes_1e-6_per_K": {"lowest": 1.6, "middle": 1.9, "highest": 1.4}, "thermal_pressure_at_300_K_MPa_per_K": 2.8, "zero_point_swelling_percent_of_volume": 0.65, "volume_at_300_K_Å3_per_atom": 11.02, "density_at_300_K_g_per_cm3": 6.18, "static_bulk_modulus_GPa": 190, "bulk_modulus_at_0_K_GPa": 184, "bulk_modulus_at_300_K_GPa": 183, "heat_capacity_at_constant_pressure_at_300_K_J_per_K_mol_atoms": 18.4, "specific_heat_at_300_K_J_per_g_K": 0.449, "calculated_wavevectors": [{"at": "A", "percent_of_zone": 25.0, "modes_as_cm-1_and_gruneisen_parameter": [[36, -2.0], [36, -2.0], [36, -2.0], [36, -2.0], [103, 1.9], [103, 1.9], [148, 0.3], [148, 0.3], [163, 0.7], [163, 0.7], [163, 0.7], [163, 0.7], [193, 1.11], [193, 1.11], [193, 1.11], [193, 1.11], [208, 1.72], [208, 1.72], [221, 1.27], [221, 1.27], [221, 1.27], [221, 1.27], [277, 1.44], [277, 1.44], [290, 0.51], [290, 0.51], [290, 0.51], [290, 0.51], [320, 1.41], [320, 1.41], [320, 1.41], [320, 1.41], [354, 1.31], [354, 1.31], [354, 1.31], [354, 1.31], [370, 0.67], [370, 0.67], [388, 1.36], [388, 1.36], [413, 1.67], [413, 1.67], [448, 1.3], [448, 1.3], [448, 1.3], [448, 1.3], [451, 1.07], [451, 1.07], [451, 1.07], [451, 1.07], [461, 0.9], [461, 0.9], [483, 1.25], [483, 1.25], [483, 1.25], [483, 1.25], [495, 1.0], [495, 1.0], [519, 0.82], [519, 0.82], [519, 0.82], [519, 0.82], [561, 1.62], [561, 1.62], [561, 1.62], [561, 1.62], [563, 2.05], [563, 2.05], [650, 1.3], [650, 1.3], [742, 1.05], [742, 1.05], [742, 1.05], [742, 1.05], [749, 0.58], [749, 0.58], [832, 0.84], [832, 0.84]]}, {"at": "L", "percent_of_zone": 75.0, "modes_as_cm-1_and_gruneisen_parameter": [[104, -0.9], [104, -0.9], [108, -0.5], [108, -0.5], [134, 0.2], [134, 0.2], [139, 0.7], [139, 0.7], [168, 0.8], [168, 0.8], [174, 0.85], [174, 0.85], [199, 0.96], [199, 0.96], [201, 1.91], [201, 1.91], [209, 1.52], [209, 1.52], [230, 1.56], [230, 1.56], [243, 1.32], [243, 1.32], [264, 1.82], [264, 1.82], [272, 1.06], [272, 1.06], [306, 1.2], [306, 1.2], [306, 0.96], [306, 0.96], [323, 0.88], [323, 0.88], [342, 0.69], [342, 0.69], [342, 1.38], [342, 1.38], [398, 1.04], [398, 1.04], [405, 1.32], [405, 1.32], [411, 0.8], [411, 0.8], [423, 1.25], [423, 1.25], [430, 1.13], [430, 1.13], [434, 1.33], [434, 1.33], [450, 1.28], [450, 1.28], [452, 1.32], [452, 1.32], [462, 1.07], [462, 1.07], [490, 1.28], [490, 1.28], [509, 0.82], [509, 0.82], [514, 0.92], [514, 0.92], [538, 1.86], [538, 1.86], [547, 1.67], [547, 1.67], [568, 1.44], [568, 1.44], [604, 1.41], [604, 1.41], [629, 1.47], [629, 1.47], [735, 0.5], [735, 0.5], [736, 1.06], [736, 1.06], [774, 0.93], [774, 0.93], [789, 0.94], [789, 0.94]]}]}, "structure": {"cell": {"a": 5.745, "c": 9.937}, "sites": [["Ni", "2b", "1/3", "2/3", 0], ["Ni", "2b", "1/3", "2/3", 0.438], ["Mo", "6c", 0.1455, 0.8545, 0.7007], ["O", "2a", 0, 0, 0.0584], ["O", "2b", "1/3", "2/3", 0.8027], ["O", "6c", 0.1691, 0.8309, 0.3165], ["O", "6c", 0.4886, 0.5114, 0.5843]], "relaxed_in": "r²SCAN+U (U = 2.4 eV on Ni and 2.7 eV on Mo)", "starting_structure": "a calculated one from the Materials Cloud three-dimensional crystals database, as copied in the data set Massive Atomic Diversity"}, "ground_state": {"method": "r²SCAN+U", "program": "dft", "energy_above_hull_meV_per_atom": 127, "magnetic_order": "ferromagnetic", "kind_of_order_is_decided_in_this_method": false}, "notes_on_the_results": {"notes": ["As a check, a set that samples the zone more coarsely (one special wavevector, in a supercell of 52 atoms) gives a mean coefficient of 5.1 × 10⁻⁶/K and a mean Grüneisen parameter of 1.03, both at 300 K. Along an axis the two sets' coefficients differ by up to 0.2 × 10⁻⁶/K. Both sets were chosen by the learned potential PET-OMat, which gives 5.6 × 10⁻⁶/K for the mean coefficient at 300 K, on a structure that the potential relaxed and DFT didn't.", "In the coarser set of wavevectors, the Grüneisen parameters of the groups of modes differ by up to 0.07, and their mean frequencies by up to 2%.", "Modes with a negative Grüneisen parameter cancel 7% of what the rest adds to the mean coefficient. In the coarser set that share is 4%.", "In DFT the crystal has no imaginary mode at the wavevectors that were calculated for these numbers, near the volume that zero-point motion gives it. It is stable throughout the zone in the learned potential PET-OMat, on a structure that the potential relaxed and DFT didn't.", "A separate calculation of its harmonic spectrum, by frozen waves, found no imaginary mode at its own wavevectors.", "The remaining notes are on the crystal's structure and ground state.", "The magnetic order is undecided, since the lowest states are too close to rank with confidence."]}, "run_times": {"this_property": ["The learned potential PET-OMat, relaxation, and quasi-harmonic phonons in supercells (26-atom unit cell): 4.3 min on 4 vCPUs (Intel Xeon).", "r²SCAN+U single point (26 atoms, 144 k-points, spin-polarised): 29 s on 16 vCPUs (AMD EPYC).", "r²SCAN+U single point, 159 runs (spin-polarised): from 16 s (26 atoms, 144 k-points) to 9.4 min (52 atoms, 48 k-points) on 16 vCPUs, summing to 7.9 h.", "Together these used 127 vCPU-hours."]}}